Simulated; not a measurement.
{"fragment": "CH3CH(CH3)OH", "formula": "C3H8O", "face": "Ir(111)", "about": "Part of a network of reactions for the thermal atomic layer deposition of Ir on itself. The slab was cut from the crystal at rev-vdW-DF2's lattice (a = 3.859 Å), and is 11.1 Å thick, with its lowest 67% of atoms held. In rev-vdW-DF2's tests of this slab with Cl, CO and an adatom, a finer k-mesh than the energies' moved an energy of adsorption by up to 0.02 eV (1.0%), a wider cell (where the site was the same) by 0.05 eV (2.3%), and more held layers by 0.06 eV (2.9%), where the percentages are of those energies' mean size.", "method": "Plane-wave PAW DFT. rev-vdW-DF2 made the structures and vibrations, from starts that learned potentials proposed, and r²SCAN+rVV10, optB88-vdW and RPBE are single points on those structures. optB88-vdW is close kin to rev-vdW-DF2, so their agreement shows little, and RPBE has no dispersion, so it binds large fragments too weakly. A star marks what is adsorbed. Each fragment is alone in its cell on a clean face, where a film that grows is crowded and rough. Energies are electronic, with no zero-point energy unless they say so. The slab is Ir96, with its lowest 64 atoms held, in a cell of 1.03 nm² by 30 Å, with a dipole correction. Its k-mesh is 2×2 shifted for structures and 3×3 shifted for energies, which are extrapolated from a Gaussian smearing of 0.2 eV. Each energy had a search for lower electronic states. rev-vdW-DF2's also tested for a magnet, and the other methods have spin only where it found one. Free molecules and solids were relaxed in rev-vdW-DF2 too, in cells and meshes of their own, and each method has one cutoff for them and the slab. Atoms count as bonded within 1.22 times the sum of their covalent radii plus 0.1 Å, and hollows of different stacking aren't told apart. Wavenumbers are with the slab held still, so by the reduced mass the stretch of a bond to one of its atoms is too low, by up to about half where that atom is much the lighter.", "search": "The learned potential PET-MAD relaxed 112 starts, which were made by docking it at random sites. It then tried 64 changes to the lowest. Another learned potential relaxed 144 more starts. DFT relaxed 5 of the proposed structures.", "known_errors": ["Against 9 binding energies of H, O and small molecules on Ru, Rh and Ir, derived from measurements, the mean absolute error was 0.33 eV (29% of the mean size) in rev-vdW-DF2, 0.49 (43%) in r²SCAN+rVV10, 0.33 (29%) in optB88-vdW and 0.29 (25%) in RPBE. In rev-vdW-DF2, all of them were too strong. RPBE's error is mostly that of NH₃ and two alkanes, which it binds too weakly or not at all. In rev-vdW-DF2, 7 differences between them of over 0.2 eV (0.61 on average) were 25% off, and 100% had the right sign. So rev-vdW-DF2 missed our pass mark (0.2 eV and 25%, with differences under 50% off and 85% right in sign). Trends between faces are barely tested. No measured case had a halogen, a precursor or a large ligand, or was on Mo or a compound.", "A random 75 early fragments were searched again, about three times as hard and from another seed. In rev-vdW-DF2 that found a state over 0.1 eV lower (3% of a mean formation energy) in 6 of them, by at most 0.8 eV. The larger ones among them had had about 50 to 65 starts on PET-MAD, where later ones have 112."], "adsorption_energy_eV": {"reaction": "CH3CH(CH3)OH(g) → CH3CH(CH3)OH*", "rev-vdW-DF2": -0.86, "r²SCAN+rVV10": -1.09, "optB88-vdW": -0.91, "RPBE": 0.03, "range": "1.12 eV, 155% of their mean size (0.23 eV without RPBE)", "signs": "too near zero to tell"}, "formation_energy_eV": {"reaction": "3 CH4(g) + H2O(g) → CH3CH(CH3)OH* + 3 H2(g)", "rev-vdW-DF2": 1.27, "r²SCAN+rVV10": 1.29, "optB88-vdW": 1.21, "RPBE": 2.63, "range": "1.42 eV, 89% of their mean size (0.08 eV without RPBE)", "signs": "agree"}, "desorption": {"about": "Whole, by detailed balance with an ideal gas, assuming that every collision sticks with no barrier, on 15 sites a nm². It may react sooner. The adsorbate's atoms vibrate harmonically on a rigid slab, with imaginary modes and those under 50 cm⁻¹ raised to that, which understates the entropy of what is loosely bound.", "°C": [200, 300, 400], "rev-vdW-DF2_zero_point_change_on_adsorbing_eV": 0.02, "free_energy_of_adsorption_at_10_Pa_eV": {"rev-vdW-DF2": [0.39, 0.64, 0.88], "r²SCAN+rVV10": [0.16, 0.41, 0.66], "optB88-vdW": [0.33, 0.58, 0.83]}, "log10_rate_constant_per_s": {"rev-vdW-DF2": [8.1, 9.6, 10.5], "r²SCAN+rVV10": [5.7, 7.6, 8.9], "optB88-vdW": [7.6, 9.1, 10.2], "range": [2.4, 2.0, 1.6]}, "unbound_at_this_structure_or_too_weakly_bound_for_a_rate_in": ["RPBE"]}, "in_rev-vdW-DF2": {"bonded": "O to 1 Ir", "bonds_to_the_slab_Å": {"O11–Ir(s)": [2.25]}, "own_bonds_Å": {"C1–C5": 1.51, "C5–C7": 1.51, "C5–O11": 1.48}, "bader_charge_e": 0.1, "bader_charges_e": {"C1": 0.02, "C5": 0.4, "C7": 0.03, "O11": -1.01}, "work_function_eV": {"clean": 5.75, "with_it": 4.68}, "d_band_centre_of_the_bonded_atoms_when_clean_eV": -2.13, "largest_move_of_a_slab_atom_Å": 0.06, "wavenumbers_cm-1": "43 52 62 98 135 193 217 268 366 396 492 570 769 883 908 924 1068 1077 1152 1218 1292 1334 1356 1369 1415 1421 1442 1446 2786 2897 2939 2986 3003 3019 3025 3491", "poses_and_their_eV_above_it_on_the_structures_mesh": [["O to 1 Ir", 0.0], ["O to 1 Ir", 0.09]], "structure_Å": "C1 0.00 0.00 4.24; H2 -0.34 0.82 4.89; H3 0.59 -0.70 4.85; H4 -0.88 -0.55 3.86; C5 0.85 0.53 3.11; H6 1.14 -0.31 2.43; C7 2.08 1.29 3.53; H8 1.81 2.14 4.18; H9 2.76 0.62 4.08; H10 2.62 1.68 2.65; O11 0.03 1.45 2.30; H12 -0.91 1.16 2.34; Ir(s) 0.19 1.50 0.05"}, "run_times": ["a search for a fragment's poses with the learned potential PET-MAD (108 atoms): 868 s on 16 vCPUs (AMD EPYC).", "relaxations with a learned potential, and not DFT (108 atoms): 10 s on one shared H100.", "rev-vdW-DF2 relaxation of a slab, 6 runs (96 to 108 atoms): 58 to 566 s each on 16 vCPUs (AMD EPYC).", "rev-vdW-DF2 single point on a slab, with a search for lower electronic states, 3 runs (96 to 108 atoms): 37 to 733 s each on 16 vCPUs (AMD EPYC).", "r²SCAN+rVV10 single point on a slab, with a search for lower electronic states, 2 runs (96 to 108 atoms): 276 to 455 s each on 16 vCPUs (AMD EPYC).", "optB88-vdW single point on a slab, with a search for lower electronic states, 2 runs (96 to 108 atoms): 70 to 144 s each on 16 vCPUs (AMD EPYC).", "RPBE single point on a slab, with a search for lower electronic states, 2 runs (96 to 108 atoms): 52 to 95 s each on 16 vCPUs (AMD EPYC).", "rev-vdW-DF2 force constants of an adsorbate by finite differences in the DFT code, 2 runs (108 atoms): 1,283 to 1,405 s each on 16 vCPUs (AMD EPYC)."]}